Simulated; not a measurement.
{"formula": "Rb3PrAc2Se6", "space_group": "C2/m", "property": "relaxed structure and formation energy", "method": {"name": "r²SCAN+rVV10", "program": "our DFT code", "known_error": "On compounds with a large volume per atom in our tests, it missed measured formation enthalpies by 0.06 eV per atom and volumes by 1.7% on average."}, "notes": ["A learned potential took the relaxation's first steps, and DFT finished it. No distortion of lower symmetry was looked for, except any that an order of spins or orbitals brings, so the crystal may be unstable against one.", "The hull is built from a list of measured and predicted phases of these elements, in the same method. Most of those were relaxed by a learned potential and then loosely by DFT, which in a few left the potential's cell as it was.", "A label such as Rb1 counts that element's sites, in the structure's order.", "The formation energy is relative to bcc Rb, double hcp Pr, fcc Ac and trigonal Se.", "Our list of phases has no other structure of this formula, so none was compared.", "Pr is calculated as trivalent, with its 4f electrons held in the core, so their moment and levels are left out. Its PAW file is pslibrary's, regenerated with an added f projector that was set by agreement with VASP.", "Holding 4f in the core leaves false steps in formation energy from one lanthanide to the next. The energy above the hull mostly cancels these steps. A frozen 4f shell overstates the lanthanides' contraction. In our r²SCAN tests against measured cells, insulators' volumes were typically 2% too large with Pr or Nd and 1 to 2% too small with Dy to Tm, against 0.5% too large with Y, La or Lu.", "Actinium has no stable isotope, so this crystal is radioactive.", "The gap in r²SCAN+rVV10 is usually too narrow, but the 4f levels that are left out, above all Pr's and Tb's, can really lie inside a wide gap, and make the real one narrower still."], "values": {"formation_energy_eV_per_atom": -2.062, "energy_above_hull_meV_per_atom": 4, "band_gap_eV": 2.57, "gap_is_direct": false, "least_direct_gap_eV": 2.68, "density_g_per_cm3": 5.26, "volume_Å3_per_atom": 34.86, "magnetic_order_without_4f_moments": "none", "dimensions_of_bonding": 3, "is_polar": false, "nearest_neighbours_Å": {"Pr–Se": 3.01, "Ac–Se": 3.1, "Rb–Se": 3.44}, "neighbours": {"Rb1": "6 Se (2 at 3.46 and 4 at 3.53 Å) [RbSe₆ octahedron, angles 79 to 101°]", "Rb2": "6 Se (3 at 3.44, 2 at 3.46 and 1 at 3.53 Å) [RbSe₆ octahedron, angles 79 to 100°]", "Pr": "6 Se (2 at 3.01 and 4 at 3.04 Å) [PrSe₆ octahedron, angles 84 to 96°]", "Ac": "6 Se at 3.10 to 3.13 Å [AcSe₆ octahedron, angles 85 to 95°]", "Se1": "1 Pr at 3.01 Å, 2 Ac at 3.11 Å and 3 Rb (2 at 3.44 and 1 at 3.53 Å)", "Se2": "3 Ac (2 at 3.12 and 1 at 3.13 Å) and 3 Rb at 3.46 Å", "Se3": "2 Pr at 3.04 Å, 1 Ac at 3.10 Å and 3 Rb (1 at 3.44 and 2 at 3.53 Å)"}, "lowest_mixture_of_other_formulas": [{"formula": "RbAcSe2", "space_group": "R-3m", "share_of_atoms": 0.667, "formation_energy_eV_per_atom": -2.092, "structure_is_by_analogy": true}, {"formula": "RbPrSe2", "space_group": "R-3m", "share_of_atoms": 0.333, "formation_energy_eV_per_atom": -2.016, "structure_is_from": "the Materials Project"}], "energy_above_that_mixture_meV_per_atom": 4}, "structure": {"cell": {"a": 20.489, "b": 4.509, "c": 9.479, "beta": 107.18}, "sites": [["Rb", "2a", 0, 0, 0], ["Rb", "4i", 0.3329, 0, 0.6658], ["Pr", "2c", 0, 0, 0.5], ["Ac", "4i", 0.3352, 0, 0.1698], ["Se", "4i", 0.1539, 0, 0.5989], ["Se", "4i", 0.1752, 0, 0.0629], ["Se", "4i", 0.4937, 0, 0.2817]], "relaxed_in": "r²SCAN+rVV10", "before_relaxation": {"source": "a calculated one from the Alexandria database", "space_group": "C2/m", "cell": {"a": 20.757, "b": 4.545, "c": 9.609, "beta": 107.62}, "sites": [["Rb", "2a", 0, 0, 0], ["Rb", "4i", 0.3333, 0, 0.6664], ["Pr", "2c", 0, 0, 0.5], ["Ac", "4i", 0.335, 0, 0.1699], ["Se", "4i", 0.1531, 0, 0.6007], ["Se", "4i", 0.1758, 0, 0.0604], ["Se", "4i", 0.4927, 0, 0.2835]]}}, "notes_on_the_results": {"notes": ["Through its 6 Se, Pr shares edges with 2 Pr and 4 Ac. Through its 6 Se, Ac shares edges with 2 Pr and 4 Ac. That count leaves out Rb.", "No moments survive from a start with parallel spins.", "The band gap is indirect, from Γ to the zone-boundary point k = (1, 0, 0). The least direct gap lies at a point near k = (0.67, 0, 0). Here k is in the reciprocal axes of the conventional cell.", "A further run with spin–orbit coupling gave no result, since in it the electrons did not reach self-consistency."]}, "run_times": {"relaxation_and_ground_state": ["The learned potential PET-OMat, first guess at the structure, which DFT may not use (12 atoms): 7 s on 4 vCPUs (Intel Xeon).", "Our DFT code, r²SCAN+rVV10 single point (12 atoms, 24 k-points, spin-polarised): 2.5 min on 4 vCPUs (Intel Xeon).", "Our DFT code, r²SCAN+rVV10 single point (12 atoms, 96 k-points): 26 s on 16 vCPUs (Intel Xeon).", "Our DFT code, r²SCAN+rVV10 relaxation (12 atoms, 24 k-points, 6 steps): 86 s on 16 vCPUs (Intel Xeon).", "Our DFT code, r²SCAN+rVV10 single point with band energies, 2 runs (12 atoms, 24 k-points): 23 s (bands at 74 k-points) and 25 s (bands at 44 k-points) on 16 vCPUs (Intel Xeon)."]}}